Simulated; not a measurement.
{"formula": "ScCoRu", "space_group": "Imma", "property": "Bader charges", "method": {"name": "r²SCAN, with Bader's analysis of the density", "program": "our DFT code", "known_error": "In our tests on over 100 crystals, our DFT code's and VASP's mean charges of an element differed by 0.01 e in the median, and by about 0.3 e at most, in perchlorates, where our DFT code's match a calculation with all the electrons."}, "notes": ["A Bader charge is not an oxidation state: in a salt it's usually smaller, and in an alloy it also counts how the atoms share the space.", "Our own script averages the atoms' charges, and gives any maximum of the density on a bond between two like atoms of a non-metal or metalloid to those atoms.", "Electrons between the atoms, as in an electride, count as an atom's unless the density has a maximum there.", "The remaining notes are on the crystal's structure and ground state.", "r²SCAN puts the magnetic metals Cr, Fe and Co too low in energy beside many of their compounds, so one that has been made can seem unstable, most of all where that element is among its competing phases.", "r²SCAN can give a metal moments that are too large, or that the real one lacks, and can choose the wrong order."], "caution": "The crystal's structure or ground state is in some doubt; see the notes after the results.", "values": {"mean_charges_e": {"Sc": 1.55, "Co": -0.45, "Ru": -1.1}, "mean_basin_volumes_Å3": {"Sc": 10.7, "Co": 14.6, "Ru": 19.8}}, "structure": {"cell": {"a": 5.078, "b": 5.096, "c": 6.979}, "sites": [["Sc", "4e", 0, 0.25, 0.6285], ["Co", "4c", 0.25, 0.25, 0.25], ["Ru", "4a", 0, 0, 0]], "relaxed_in": "r²SCAN", "starting_structure": "a calculated one, made by putting other elements into a structure from the Materials Project or the Crystallography Open Database and relaxing it with the learned potential PET-OMat"}, "ground_state": {"method": "r²SCAN", "program": "our DFT code", "energy_above_hull_meV_per_atom": 31, "magnetic_order": "antiferromagnetic", "kind_of_order_is_decided_in_this_method": false}, "notes_on_the_results": {"notes": ["The remaining notes are on the crystal's structure and ground state.", "The magnetic order is undecided, since the lowest states are too close to rank with confidence."]}, "run_times": {"this_property": ["Our DFT code, r²SCAN single point with Bader charges (6 atoms, 960 k-points, spin-polarised): 2.1 min on 16 vCPUs (AMD EPYC)."]}}